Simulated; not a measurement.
{"formula": "Sr2NiRuIn4", "space_group": "Amm2", "property": "relaxed structure and formation energy", "method": {"name": "r²SCAN", "program": "dft", "known_error": "On alloys and other crystals with few anions or none in our tests, it missed measured formation enthalpies by 0.05 eV per atom and volumes by 1.5% on average. Its competing phases and elements may have used any of our builds. Put on one zero, their energies agreed within 0.13 meV per atom in nine of ten, but about one magnetic run in fifty ended in another state."}, "notes": ["A learned potential took the relaxation's first steps, and DFT finished it. No distortion of lower symmetry was looked for, except any that an order of spins or orbitals brings, so the crystal may be unstable against one.", "The hull is built from a list of measured and predicted phases of these elements, in the same method. Most of those were relaxed by a learned potential and then loosely by DFT, which in a few left the potential's cell as it was.", "In our tests the cohesive energies of 22 transition metals missed by 0.4 eV per atom on average, and a compound carries its elements' errors in proportion.", "The states at the Fermi level are averaged over about 0.1 eV.", "A label such as Sr1 counts that element's sites, in the structure's order.", "Our list of phases has no other structure of this formula, so none was compared."], "structure": {"cell": {"a": 7.832, "b": 4.376, "c": 11.196}, "sites": [["Sr", "2a", 0, 0, 0], ["Sr", "2b", 0.5, 0, 0.1091], ["Ni", "2a", 0, 0, 0.2732], ["Ru", "2b", 0.5, 0, 0.834], ["In", "4c", 0.1904, 0, 0.7152], ["In", "4c", 0.301, 0, 0.3929]], "relaxed_in": "r²SCAN", "before_relaxation": {"source": "a calculated one from the Open Quantum Materials Database", "space_group": "Amm2", "cell": {"a": 7.877, "b": 4.423, "c": 11.037}, "sites": [["Sr", "2a", 0, 0, 0], ["Sr", "2b", 0.5, 0, 0.1165], ["Ni", "2a", 0, 0, 0.2763], ["Ru", "2b", 0.5, 0, 0.8392], ["In", "4c", 0.192, 0, 0.7135], ["In", "4c", 0.3003, 0, 0.4003]]}}, "values": {"formation_energy_eV_per_atom": -0.337, "energy_above_hull_meV_per_atom": 129, "cohesive_energy_eV_per_atom": 3.35, "band_gap_eV": 0.0, "states_at_fermi_level_per_eV_per_atom": 0.59, "unenhanced_sommerfeld_coefficient_mJ_per_K2_per_mol_of_atoms": 1.4, "density_g_per_cm3": 6.87, "volume_Å3_per_atom": 23.98, "magnetic_order": "none", "dimensions_of_bonding": 3, "is_polar": true, "nearest_neighbours_Å": {"Ni–In": 2.71, "Ru–In": 2.77, "Sr–Ni": 3.06, "Sr–Ru": 3.08}, "neighbours": {"Sr1": "3 Ni (1 at 3.06 and 2 at 3.35 Å) and 10 In (4 at 3.43, 2 at 3.52 and 4 at 3.58 Å)", "Sr2": "3 Ru (1 at 3.08 and 2 at 3.34 Å) and 10 In (4 at 3.48, 2 at 3.54 and 4 at 3.62 Å)", "Ni": "6 In (2 at 2.71 and 4 at 2.73 Å) and 3 Sr (1 at 3.06 and 2 at 3.35 Å)", "Ru": "6 In at 2.77 Å and 3 Sr (1 at 3.08 and 2 at 3.34 Å)", "In1": "2 Ni at 2.73 Å, 1 Ru at 2.77 Å, 3 In (1 at 2.98 and 2 at 3.08 Å) and 5 Sr (2 at 3.48, 1 at 3.52 and 2 at 3.58 Å)", "In2": "1 Ni at 2.71 Å, 2 Ru at 2.77 Å, 3 In (2 at 3.08 and 1 at 3.12 Å) and 5 Sr (2 at 3.43, 1 at 3.54 and 2 at 3.62 Å)"}, "lowest_mixture_of_other_formulas": [{"formula": "SrIn2", "space_group": "P6_3/mmc", "share_of_atoms": 0.75, "formation_energy_eV_per_atom": -0.621, "structure_is_from": "the Materials Project"}, {"formula": "Ni", "share_of_atoms": 0.125}, {"formula": "Ru", "share_of_atoms": 0.125}], "energy_above_that_mixture_meV_per_atom": 129}, "notes_on_the_results": {"notes": ["The formation energy is relative to fcc Sr (ferromagnetic in r²SCAN, unlike the real metal; the moments lower that metal by about 8 meV per Sr atom), ferromagnetic fcc Ni, hcp Ru and tetragonal In.", "No lower state came from starting with parallel or opposed spins. The first, coarse run had moments, which died in the relaxation."]}, "run_times": {"relaxation_and_ground_state": ["The learned potential PET-OMat, first guess at the structure, which DFT may not use (8 atoms): 7 s on 4 vCPUs (Intel Xeon).", "r²SCAN single point, 5 runs (8 atoms): from 12 s (192 k-points, light settings) to 31 s (540 k-points) on 4 vCPUs (AMD EPYC), summing to 98 s.", "r²SCAN single point, 4 runs (16 atoms, 96 k-points, spin-polarised, light settings): 20 to 40 s each on 16 vCPUs, summing to 1.8 min.", "r²SCAN relaxation, 3 runs (8 atoms): from 21 s to 30 s (both of those: 240 k-points, spin-polarised, 5 steps) on 16 vCPUs, summing to 72 s.", "r²SCAN single point with band energies (8 atoms, 240 k-points, bands at 217 k-points): 19 s on 16 vCPUs (AMD EPYC).", "Together these used 60 vCPU-minutes."]}}